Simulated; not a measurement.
{"material": "amorphous B₇₄H₁₂C₇N₇ at 2.340 g/cm³", "family": "covalent amorphous films", "design": {"base": "B", "second": "N", "second_percent": 7, "third": "H", "third_percent": 12, "fourth": "C", "fourth_percent": 7, "packing": 93}, "nominal_atomic_percent": {"B": 74.0, "C": 7.0, "H": 12.0, "N": 7.0}, "method": "One cell of this glass, which learned potentials quenched from the melt and DFT then relaxed. One cell's values scatter about the glass's. Springs hindered gas molecules from forming while it was hot, and where there is Si they also hinder any O from bonding to C or H. The density is an input. So fast a quench leaves far more dangling bonds than a real film has, and the composition may really crystallise or unmix. VASP then calculated the cells in r²SCAN+rVV10 at one k-point, without spin. A cell counts as relaxed if no force is over 0.15 eV/Å. A learned potential proposes how the ions follow a strain or a field, and directions in which it slides are pinned. That can leave one cell's modulus a fifth too high. The moduli are Voigt's averages, an upper bound. Neighbours are counted within 0.4 Å of the sum of their covalent radii but not across four-membered rings, and their means are over the atoms other than hydrogen. The mean bond length averages each kind of bond's median, and leaves out bonds to hydrogen. The formation energy is from the elements' crystals and molecules, whose runs had their own cutoff and k-meshes, with no correction. The electrons' responses are plain r²SCAN's. The spectrum is of independent electrons on a finer mesh, with the empty bands raised by HSE06's shift. The index is at 633 nm, from ε∞ in a finite field, with that spectrum's dispersion. A defect's absorption can pull a cell's index below √ε∞.", "check_against_measurements": {"summary": "Against measurements on deposited films, at their measured densities, this method's mean error, and its root-mean-square error in a change, were: Young's modulus 15% high and 31% (9 cases, and 4 with no value); index 31% high and 76% (10 cases, and 7 with no value); dielectric constant κ 4% low and 23% (13 cases, and 1 with no value). Over amorphous materials of all sorts, they were 1% high and 2% for 50 bond lengths, and 1% high and 13% for 53 coordination numbers. The index did no better than predicting no change. No formation energy or thermal conductivity was compared.", "properties": {"Young's modulus": {"bar": "missed, with an error in a change of 31%, against a bar of 22% and 143% for predicting no change", "least_change_taken_as_resolved": "37%"}, "dielectric constant κ": {"bar": "missed, with an error in a change of 23%, against a bar of 15% and 40% for predicting no change", "least_change_taken_as_resolved": "27%"}, "mean bond length": {"bar": "missed, with an error in a change of 2.7% among films, against a bar of 2% and 22% for predicting no change", "least_change_taken_as_resolved": "4%"}, "mean coordination number": {"bar": "missed, with an error in a change of 13% (15% among films), against a bar of 10% and 69% for predicting no change", "least_change_taken_as_resolved": "17%"}}, "failed": {"refractive index": "an error in a change of 76%, against a bar of 3.5% and 18% for predicting no change"}}, "atoms_in_the_cell": {"B": 81, "C": 7, "H": 13, "N": 8}, "density_g_per_cm3": 2.34, "youngs_modulus_gpa": 330.718, "mean_coordination": 5.302, "mean_bond_length_angstrom": 1.746, "formation_energy_ev_per_atom": 0.032, "pressure_gpa": -0.935, "bulk_modulus_gpa": 180.127, "shear_modulus_gpa": 138.492, "hse06_gap_between_levels_at_gamma_ev": 1.043, "failures": ["It gave no response to a field. Its ε∞ was very uneven or far too large, as a level in the gap can make it, and is left out."], "structure_from_the_learned_potential": {"cubic_cell_side_angstrom": 9.165, "positions_angstrom": {"B": [[1.579, 4.105, 2.058], [6.523, 6.834, 2.952], [3.261, 0.788, 0.914], [4.966, 6.652, 5.526], [3.914, 1.678, 8.526], [6.03, 0.52, 6.151], [6.971, 7.252, 8.925], [0.273, 7.457, 3.644], [1.443, 8.866, 5.551], [4.721, 7.463, 2.676], [6.823, 7.67, 7.038], [7.633, 0.531, 2.836], [1.415, 3.432, 4.991], [1.868, 8.32, 1.281], [7.634, 3.221, 5.442], [5.58, 7.562, 4.215], [1.03, 2.798, 7.977], [6.332, 5.903, 4.489], [1.306, 4.519, 8.152], [4.791, 4.536, 2.205], [0.433, 8.759, 0.458], [9.163, 4.538, 2.528], [8.31, 7.314, 7.861], [6.419, 2.167, 6.038], [4.123, 7.794, 7.666], [5.341, 5.766, 8.156], [7.545, 8.786, 5.756], [1.52, 0.794, 1.014], [6.244, 2.872, 4.438], [9.107, 2.472, 4.902], [9.131, 6.158, 4.704], [2.937, 5.366, 7.65], [2.972, 9.029, 4.718], [0.793, 7.121, 5.824], [2.91, 1.332, 3.335], [4.23, 0.427, 7.322], [3.845, 7.559, 4.362], [3.747, 1.463, 4.924], [1.497, 7.669, 7.273], [3.01, 2.873, 4.305], [8.324, 1.897, 6.344], [4.49, 5.015, 5.203], [4.375, 9.062, 8.985], [1.68, 3.551, 0.4], [8.942, 1.295, 3.665], [2.955, 5.176, 2.614], [5.631, 1.608, 7.519], [1.523, 5.372, 5.206], [9.155, 0.667, 5.358], [7.772, 2.88, 3.687], [4.429, 3.318, 9.132], [6.274, 1.579, 3.21], [3.877, 4.231, 6.61], [3.306, 7.312, 0.213], [6.014, 0.269, 0.073], [2.967, 6.864, 3.001], [8.191, 8.924, 4.198], [3.858, 4.279, 3.807], [1.681, 2.811, 3.228], [0.234, 7.437, 1.786], [5.642, 6.029, 1.588], [5.502, 4.309, 3.986], [8.13, 8.771, 1.44], [2.221, 2.001, 9.06], [9.002, 1.111, 1.443], [8.177, 7.057, 6.152], [2.001, 4.298, 6.556], [5.0, 2.072, 2.125], [2.545, 1.742, 7.399], [1.297, 4.774, 3.605], [6.512, 5.124, 2.875], [2.876, 2.789, 6.039], [7.915, 1.996, 8.718], [5.416, 1.393, 4.78], [2.832, 0.539, 6.272], [3.862, 6.309, 1.573], [1.604, 9.037, 3.683], [3.03, 5.785, 4.368], [1.182, 1.271, 2.697], [6.28, 9.073, 4.512], [7.953, 7.829, 2.88]], "C": [[1.634, 7.735, 2.756], [5.385, 6.95, 7.031], [4.357, 4.538, 8.08], [7.695, 5.78, 5.287], [7.758, 4.146, 2.626], [7.684, 4.598, 6.206], [2.784, 6.941, 7.825]], "H": [[5.675, 2.824, 6.896], [7.461, 3.667, 1.691], [0.122, 6.336, 1.339], [8.534, 4.63, 6.878], [4.738, 8.533, 2.191], [0.455, 5.32, 8.324], [2.035, 7.502, 0.345], [6.246, 8.077, 1.449], [9.06, 3.051, 0.87], [2.275, 4.692, 9.036], [6.799, 4.664, 6.85], [0.094, 0.028, 7.611], [8.32, 6.507, 8.792]], "N": [[8.409, 2.268, 0.854], [6.112, 6.156, 0.154], [4.884, 3.322, 1.318], [6.597, 1.375, 8.592], [3.799, 1.266, 2.167], [0.307, 8.342, 8.141], [6.877, 8.421, 0.712], [8.823, 2.251, 7.659]]}}, "structure_relaxed_by_dft": {"cubic_cell_side_angstrom": 9.165, "positions_angstrom": {"B": [[1.416, 4.204, 2.024], [6.517, 6.86, 2.956], [3.274, 0.725, 0.931], [5.072, 6.484, 5.535], [3.951, 1.615, 8.543], [5.99, 0.59, 6.199], [6.99, 7.197, 8.944], [0.306, 7.424, 3.674], [1.462, 8.857, 5.577], [4.739, 7.434, 2.679], [6.903, 7.532, 7.075], [7.683, 0.592, 2.824], [1.425, 3.366, 5.079], [1.901, 8.385, 1.247], [7.641, 3.215, 5.468], [5.569, 7.532, 4.271], [1.002, 2.784, 7.916], [6.438, 5.971, 4.433], [1.222, 4.476, 8.193], [4.749, 4.549, 2.202], [0.44, 8.799, 0.426], [9.089, 4.949, 2.661], [8.344, 7.298, 7.876], [6.369, 2.229, 6.068], [4.153, 7.733, 7.601], [5.34, 5.709, 8.178], [7.538, 8.853, 5.832], [1.528, 0.855, 0.954], [6.22, 2.938, 4.477], [9.096, 2.45, 4.878], [9.147, 5.828, 4.375], [2.924, 5.352, 7.706], [3.005, 8.967, 4.72], [0.719, 7.006, 5.552], [2.966, 1.256, 3.335], [4.319, 0.384, 7.291], [3.839, 7.434, 4.391], [3.746, 1.444, 4.886], [1.486, 7.711, 7.142], [2.986, 2.836, 4.269], [8.281, 1.827, 6.353], [4.198, 5.037, 5.239], [4.396, 8.996, 8.961], [1.674, 3.54, 0.439], [9.031, 1.253, 3.665], [2.904, 5.147, 2.55], [5.632, 1.647, 7.601], [1.455, 5.324, 5.214], [0.02, 0.649, 5.352], [7.734, 2.94, 3.681], [4.43, 3.295, 9.149], [6.291, 1.624, 3.223], [3.761, 4.169, 6.665], [3.355, 7.372, 0.192], [6.042, 0.208, 0.075], [2.953, 6.859, 2.989], [8.176, 8.898, 4.238], [3.806, 4.245, 3.774], [1.439, 2.93, 3.37], [0.268, 7.518, 1.782], [5.619, 6.047, 1.612], [5.456, 4.394, 4.097], [8.162, 8.78, 1.44], [2.265, 2.036, 9.042], [8.999, 1.162, 1.509], [8.221, 7.022, 6.156], [1.899, 4.243, 6.585], [5.042, 2.08, 2.144], [2.576, 1.723, 7.393], [1.363, 4.807, 3.563], [6.458, 5.15, 2.916], [2.864, 2.754, 6.005], [7.929, 1.989, 8.765], [5.415, 1.426, 4.799], [2.908, 0.516, 6.266], [3.84, 6.314, 1.555], [1.689, 9.145, 3.625], [2.873, 5.692, 4.246], [1.275, 1.38, 2.692], [6.233, 9.059, 4.604], [7.957, 7.858, 2.906]], "C": [[1.668, 7.819, 2.738], [5.429, 6.872, 7.044], [4.318, 4.517, 8.105], [7.789, 5.771, 5.234], [7.734, 4.254, 2.652], [7.721, 4.606, 6.205], [2.764, 6.933, 7.741]], "H": [[5.716, 2.887, 6.986], [7.523, 3.806, 1.676], [0.196, 6.393, 1.334], [8.573, 4.621, 6.877], [4.749, 8.509, 2.214], [0.418, 5.332, 8.315], [2.071, 7.53, 0.317], [6.301, 8.029, 1.461], [9.052, 3.127, 0.9], [2.248, 4.716, 8.97], [6.843, 4.732, 6.858], [0.037, 0.031, 7.579], [8.352, 6.484, 8.813]], "N": [[8.423, 2.326, 0.893], [6.118, 6.112, 0.178], [4.906, 3.323, 1.321], [6.62, 1.352, 8.66], [3.825, 1.258, 2.14], [0.306, 8.349, 8.093], [6.916, 8.376, 0.705], [8.809, 2.205, 7.668]]}}, "run_times": ["melt and quenches on learned NEPs in LAMMPS, and an anneal on PET-MAD-S 1.6, 6 runs (107 to 110 atoms): 6,403 to 7,460 s each on 4 vCPUs (AMD EPYC).", "r²SCAN+rVV10 relaxation in VASP, 6 runs (107 to 110 atoms): 399 to 1,043 s each on 16 vCPUs (AMD EPYC, Intel Xeon).", "r²SCAN response to a field in VASP, with no result: 45 s on 16 vCPUs (AMD EPYC).", "r²SCAN+rVV10 elastic constants in VASP, 6 runs (107 to 110 atoms): 652 to 1,230 s each on 16 vCPUs (AMD EPYC, Intel Xeon).", "HSE06 levels in VASP, 4 runs (108 to 110 atoms): 35 to 61 s each on 16 vCPUs (Intel Xeon).", "r²SCAN optical spectrum in VASP, 4 runs (108 to 110 atoms): 203 to 260 s each on 16 vCPUs (AMD EPYC, Intel Xeon).", "r²SCAN response to a field in VASP, 3 runs (108 to 109 atoms): 586 to 1,269 s each on 16 vCPUs (AMD EPYC, Intel Xeon).", "r²SCAN+rVV10 force constants in VASP, 3 runs (108 to 109 atoms): 448 to 563 s each on 16 vCPUs (AMD EPYC)."]}